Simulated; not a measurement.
{"material": "amorphous Hf₈₁Si₁₉ oxynitride with 32% N", "family": "amorphous high-κ oxides", "design": {"base": "Hf", "second": "Si", "second_percent": 19, "third": null, "third_percent": 0, "fourth": null, "fourth_percent": 0, "nitrogen": 32}, "nominal_atomic_percent": {"Hf": 29.73, "N": 20.25, "O": 43.04, "Si": 6.97}, "method": "One cell of this glass, which learned potentials quenched from the melt and DFT then relaxed. One cell's values scatter about the glass's. Springs kept the hot anions from pairing. So fast a quench leaves more disorder than a real glass has, and the composition may really crystallise or unmix. VASP then calculated the cells in r²SCAN+rVV10 at one k-point, without spin. A cell counts as relaxed if no force is over 0.15 eV/Å. A learned potential proposes how the ions follow a strain or a field, and directions in which it slides are pinned. That can leave one cell's modulus a fifth too high. The moduli are Voigt's averages, an upper bound. Neighbours are counted within 1.32 times the cation's usual distance to its three nearest anions, and their means are over the cations. The mean bond length averages each kind of bond's median. The formation energy is from the elements' crystals and molecules, whose runs had their own cutoff and k-meshes, with no correction. The electrons' responses are plain r²SCAN's. The spectrum is of independent electrons on a finer mesh, with the empty bands raised by HSE06's shift. Tauc's line is fitted where α is 30,000 to 200,000 per cm, and no gap is given where it ends well below the cells' lowest transitions. The index is at 633 nm, from ε∞ in a finite field, with that spectrum's dispersion.", "check_against_measurements": {"summary": "Against measurements on dense films and bulk glasses of oxides and oxynitrides, this method's mean error, and its root-mean-square error in a change, were: density 1% low and 5% (45 cases); Young's modulus 18% low and 21% (29 cases); index 1% high and 3% (34 cases); dielectric constant κ 3% low and 37% (76 cases); Tauc gap 13% low and 23% (31 cases, and 1 with no value). Over amorphous materials of all sorts, they were 1% high and 2% for 50 bond lengths, and 1% high and 13% for 53 coordination numbers. No formation energy or thermal conductivity was compared.", "properties": {"density": {"bar": "met", "least_change_taken_as_resolved": "12%"}, "Young's modulus": {"bar": "missed, with an error in a change of 21% (23% among films), against a bar of 11% and 64% for predicting no change", "least_change_taken_as_resolved": "26%"}, "refractive index": {"bar": "missed, with an error in a change of 4.1% among films, against a bar of 3.5% and 19% for predicting no change", "least_change_taken_as_resolved": "7%"}, "dielectric constant κ": {"bar": "missed, with an error in a change of 37% (45% among films), against a bar of 15% and 90% for predicting no change", "least_change_taken_as_resolved": "57%"}, "Tauc gap": {"bar": "missed, with an error in a change of 23%, against a bar of 9% and 39% for predicting no change", "least_change_taken_as_resolved": "26%"}, "mean bond length": {"bar": "missed, with an error in a change of 2.7% among films, against a bar of 2% and 22% for predicting no change", "least_change_taken_as_resolved": "4%"}, "mean coordination number": {"bar": "missed, with an error in a change of 13% (15% among films), against a bar of 10% and 69% for predicting no change", "least_change_taken_as_resolved": "17%"}}}, "atoms_in_the_cell": {"Hf": 30, "N": 20, "O": 42, "Si": 6}, "density_g_per_cm3": 8.741, "youngs_modulus_gpa": 142.694, "mean_coordination": 5.75, "mean_bond_length_angstrom": 2.07, "formation_energy_ev_per_atom": -2.907, "bulk_modulus_gpa": 139.577, "shear_modulus_gpa": 53.66, "failures": [], "structure_from_the_learned_potential": {"cubic_cell_side_angstrom": 10.737, "positions_angstrom": {"Hf": [[3.353, 1.361, 3.12], [1.286, 9.484, 3.804], [5.471, 3.77, 2.832], [1.43, 3.619, 2.678], [7.643, 8.703, 9.433], [1.562, 0.153, 0.718], [4.726, 1.432, 10.577], [3.854, 7.743, 10.347], [9.634, 1.39, 9.956], [8.763, 4.046, 4.378], [0.729, 7.615, 0.654], [10.311, 1.054, 6.362], [6.445, 6.955, 1.829], [5.096, 9.313, 7.677], [1.279, 6.487, 5.16], [3.64, 6.663, 2.897], [9.338, 7.043, 3.443], [7.312, 0.754, 7.906], [6.578, 1.185, 4.521], [4.467, 9.05, 4.796], [3.604, 4.58, 0.461], [9.013, 9.328, 5.363], [2.237, 2.231, 8.664], [6.391, 6.396, 5.273], [5.761, 6.255, 8.436], [1.241, 9.538, 8.105], [3.222, 0.688, 6.264], [10.0, 1.41, 3.105], [8.053, 10.246, 1.408], [3.537, 3.958, 5.58]], "N": [[3.641, 0.219, 1.358], [1.094, 9.2, 1.783], [4.698, 8.315, 1.49], [5.42, 10.385, 3.435], [0.543, 2.805, 9.545], [2.862, 10.59, 4.48], [5.576, 8.342, 9.396], [7.787, 6.763, 8.704], [3.603, 3.169, 1.992], [1.38, 0.949, 7.232], [3.131, 9.655, 7.279], [1.326, 1.473, 2.342], [8.151, 10.685, 9.894], [2.266, 5.244, 6.491], [5.053, 5.511, 1.815], [10.493, 10.726, 4.514], [5.414, 7.748, 6.397], [7.176, 3.041, 3.667], [6.745, 4.183, 8.795], [2.718, 7.889, 4.331]], "O": [[9.147, 1.629, 7.948], [6.102, 0.074, 0.909], [2.633, 6.601, 1.005], [10.148, 3.462, 2.795], [10.509, 6.534, 1.98], [8.094, 7.55, 5.296], [9.972, 5.138, 9.853], [1.714, 5.369, 9.183], [5.952, 3.232, 0.576], [4.786, 5.888, 10.137], [3.589, 6.911, 8.3], [1.993, 8.515, 9.878], [0.421, 10.623, 9.713], [4.76, 5.103, 4.328], [7.648, 5.888, 3.277], [5.399, 4.921, 6.769], [1.433, 4.381, 0.727], [3.738, 3.152, 9.796], [5.54, 7.494, 3.709], [1.17, 7.438, 7.31], [2.234, 2.859, 4.471], [7.693, 5.451, 0.306], [7.708, 4.721, 6.059], [8.041, 0.347, 5.784], [5.491, 0.688, 8.876], [6.636, 2.353, 6.649], [8.424, 2.861, 10.581], [5.253, 10.727, 6.051], [9.764, 2.521, 5.117], [3.568, 2.587, 7.05], [9.853, 0.572, 1.197], [2.876, 0.761, 9.809], [10.22, 5.583, 4.663], [7.235, 9.533, 7.589], [8.653, 8.9, 3.054], [8.033, 0.719, 3.034], [7.458, 8.362, 0.766], [4.746, 2.309, 4.405], [9.653, 7.623, 10.301], [10.171, 9.71, 7.014], [10.712, 8.099, 4.682], [2.112, 5.393, 3.571]], "Si": [[4.972, 9.977, 1.841], [0.635, 4.384, 10.006], [6.712, 3.897, 7.141], [8.789, 6.228, 9.935], [2.196, 6.251, 7.845], [7.201, 3.888, 10.405]]}}, "structure_relaxed_by_dft": {"cubic_cell_side_angstrom": 10.715, "positions_angstrom": {"Hf": [[3.339, 1.375, 3.097], [1.267, 9.474, 3.788], [5.492, 3.803, 2.801], [1.4, 3.633, 2.703], [7.653, 8.671, 9.392], [1.534, 0.145, 0.703], [4.711, 1.387, 10.517], [3.853, 7.706, 10.358], [9.622, 1.395, 9.913], [8.745, 4.051, 4.377], [0.731, 7.575, 0.637], [10.292, 1.058, 6.344], [6.455, 6.994, 1.865], [5.058, 9.285, 7.683], [1.265, 6.494, 5.195], [3.641, 6.627, 2.925], [9.332, 7.028, 3.455], [7.296, 0.73, 7.862], [6.549, 1.173, 4.523], [4.445, 9.026, 4.811], [3.581, 4.57, 0.448], [8.987, 9.288, 5.405], [2.248, 2.217, 8.62], [6.388, 6.368, 5.265], [5.737, 6.235, 8.403], [1.272, 9.533, 8.08], [3.235, 0.738, 6.194], [9.949, 1.414, 3.093], [8.03, 10.242, 1.381], [3.508, 3.979, 5.527]], "N": [[3.622, 0.242, 1.331], [1.083, 9.169, 1.769], [4.69, 8.316, 1.509], [5.394, 10.382, 3.432], [0.554, 2.802, 9.494], [2.858, 10.573, 4.438], [5.58, 8.298, 9.39], [7.772, 6.724, 8.659], [3.582, 3.247, 2.051], [1.398, 0.927, 7.202], [3.125, 9.637, 7.154], [1.306, 1.482, 2.328], [8.114, 10.681, 9.837], [2.28, 5.254, 6.515], [5.081, 5.551, 1.767], [10.444, 10.694, 4.5], [5.408, 7.716, 6.383], [7.158, 3.021, 3.689], [6.712, 4.148, 8.785], [2.701, 7.875, 4.325]], "O": [[9.118, 1.635, 7.919], [6.081, 0.091, 0.901], [2.632, 6.564, 1.028], [10.106, 3.465, 2.793], [10.521, 6.509, 1.993], [8.106, 7.498, 5.287], [9.978, 5.142, 9.832], [1.755, 5.389, 9.227], [5.933, 3.221, 0.59], [4.73, 5.84, 10.067], [3.587, 6.977, 8.283], [2.008, 8.513, 9.874], [0.413, 10.614, 9.677], [4.758, 5.117, 4.292], [7.643, 5.857, 3.284], [5.404, 4.904, 6.733], [1.41, 4.347, 0.748], [3.72, 3.104, 9.803], [5.529, 7.489, 3.727], [1.154, 7.433, 7.325], [2.205, 2.813, 4.49], [7.686, 5.428, 0.296], [7.729, 4.696, 6.084], [8.033, 0.349, 5.778], [5.467, 0.643, 8.824], [6.606, 2.336, 6.629], [8.421, 2.858, 10.576], [5.252, 10.707, 6.045], [9.752, 2.51, 5.091], [3.548, 2.635, 7.025], [9.826, 0.579, 1.169], [2.874, 0.707, 9.734], [10.222, 5.563, 4.662], [7.225, 9.478, 7.55], [8.595, 8.849, 3.031], [8.002, 0.707, 3.018], [7.443, 8.366, 0.744], [4.723, 2.303, 4.412], [9.623, 7.605, 10.28], [10.165, 9.695, 7.02], [10.684, 8.093, 4.697], [2.138, 5.347, 3.661]], "Si": [[4.949, 9.979, 1.841], [0.649, 4.37, 9.992], [6.706, 3.872, 7.133], [8.769, 6.199, 9.897], [2.204, 6.262, 7.859], [7.184, 3.87, 10.39]]}}, "run_times": ["melt and quench on the learned potential PET-MAD-S 1.6 (with VASP's single points, to correct its pressure), 5 runs (98 to 101 atoms): 6,953 to 9,552 s each on 4 vCPUs (AMD EPYC).", "r²SCAN+rVV10 relaxation in VASP, 6 runs (98 to 101 atoms): 409 to 880 s each on 16 vCPUs (AMD EPYC, Intel Xeon).", "r²SCAN response to a field in VASP, 4 runs (98 to 101 atoms): 1,758 to 2,720 s each on 16 vCPUs (AMD EPYC).", "r²SCAN+rVV10 force constants in VASP, 4 runs (98 to 101 atoms): 517 to 748 s each on 16 vCPUs (AMD EPYC).", "r²SCAN+rVV10 elastic constants in VASP, 6 runs (98 to 101 atoms): 952 to 1,562 s each on 16 vCPUs (AMD EPYC, Intel Xeon).", "HSE06 levels in VASP, 4 runs (98 to 101 atoms): 231 to 363 s each on 16 vCPUs (AMD EPYC).", "r²SCAN optical spectrum in VASP, 4 runs (98 to 101 atoms): 778 to 1,272 s each on 16 vCPUs (AMD EPYC).", "melt and quench on the learned potential PET-MAD-S 1.6 (98 atoms): 4,975 s on 4 vCPUs (Intel Xeon)."]}